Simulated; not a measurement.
{"formula": "Na3Ag2Sn4", "space_group": "C2/m", "property": "optical response and colour of a metal", "method": {"name": "r²SCAN", "program": "dft", "known_error": "In our tests on 21 metals, its reflectance near 633 nm missed the measured one by 4 percentage points in the median, but by 19 to 28 in copper, TiN and AuAl₂, and in an earlier test by 38 in VN."}, "notes": ["The spectrum is that of independent particles, without local fields or spin–orbit coupling. The free electrons' damping isn't calculated, but taken as 0.1 eV. The transitions between bands are smeared by 0.1 eV, and their lifetimes, which would smooth peaks and dips, are left out.", "A reflectance is a flat surface's at normal incidence, and the colour is that of its mirror reflection in daylight. They and ε are means over polarisations. The film is free-standing and has that mean ε, and the sunlight is AM1.5G. The sphere is far smaller than the wavelength, and a value for a range is a mean over photon energy.", "r²SCAN puts the filled d bands of Ag too high, so any transitions from them begin too low, in a true metal by some tenths of an eV.", "The lowest plasmon is taken as the first energy at which ε₁ rises through zero with an ε₂ under 2, or under 5 if that zero is sharp. The strongest peak of energy loss can lie far higher. Over 8 eV ε₁ often grazes zero, so the plasmon can be many eV wide, and another zero could have counted. Its energy hasn't been tested against measurement."], "structure": {"cell": {"a": 11.172, "b": 4.762, "c": 9.368, "beta": 114.63}, "sites": [["Na", "2a", 0, 0, 0], ["Na", "4i", 0.3188, 0, 0.3744], ["Ag", "4i", 0.4098, 0, 0.7385], ["Sn", "4i", 0.0165, 0, 0.3533], ["Sn", "4i", 0.2535, 0, 0.9048]], "relaxed_in": "r²SCAN", "starting_structure": "a calculated one from the Alexandria database"}, "values": {"unscreened_plasma_energy_of_free_electrons_eV": 3.1, "least_unscreened_plasma_energy_over_polarisations_eV": 2.04, "polarisation_of_plasmon_and_onset": "in the direction in which the crystal conducts best", "lowest_plasmon_eV": 11.43, "interband_onset_eV": null, "reflectance_percent": {"450 nm": 60, "550 nm": 57, "633 nm": 51, "650 nm": 51}, "permittivity_at_633_nm": {"ε1": 17, "ε2": 23}, "interband_ε2": {"0.5 eV": 12, "0.75 eV": 15, "1 eV": 11, "1.25 eV": 10, "1.5 eV": 12, "2 eV": 24, "3 eV": 18, "5 eV": 4.1}, "colour_CIELAB": {"L*": 79, "a*": -2, "b*": -4, "C*": 4}, "sunlight_absorbed_by_an_opaque_piece_percent": 50, "daylight_through_a_10_nm_film_percent": 15, "width_of_hyperbolic_range_eV": 0.0, "absorption_of_a_small_sphere_in_water_um2_per_um3": {"400 to 700 nm": 10, "700 to 1350 nm": 4.5}, "mean_interband_ε2_from_800_to_2500_nm": 12}, "ground_state": {"method": "r²SCAN", "program": "dft", "energy_above_hull_meV_per_atom": 4, "magnetic_order": "none"}, "notes_on_the_results": {"notes": ["The free electrons' plasma energy is 3.10 eV (3.8 along b, 3.2 at 4° from c and 2.0 nearly perpendicular to the bc plane). The plasmon is given for light polarised in the direction in which the crystal conducts best. That polarisation's ε₁ first rises through zero at 0.92 eV, but with an ε₂ of 13 that is too damped to count as a plasmon. The lowest zero that is sharp, or has little loss, is the plasmon at 11.43 eV.", "Up to 8 eV, the mean ε₂ of the transitions between bands has a local peak of 30 at 2.2 eV. For light polarised in the direction in which the crystal conducts best, the ε₂ of the transitions between bands is already over 1 at 0.3 eV, the lowest energy that is looked at, so no onset is given. A clear window, in which it stays under 1 just above the plasmon, is looked for only where the plasmon lies under 5 eV.", "At 633 nm, depending on the polarisation, the reflectance runs from 47 to 56%, a contrast of 9 points.", "The absorption of a small sphere of it in water has no strong, clear peak between 0.5 and 5 eV, but rises to 129 μm² per μm³ by 5 eV. The sphere's plasmon needs ε₁ near −3.5 and a small ε₂.", "From 0.42 eV to 0.99 eV, ε₁ is negative for one polarisation and positive for another, and that is the widest of several such stretches. But to count as hyperbolic it has to be larger in size than ε₂ in both, and no such range is 0.05 eV wide. Within that stretch it comes nearest at 0.57 eV, where ε is −18 + 18i along b and 10 + 10i nearly perpendicular to the bc plane."]}, "run_times": {"this_property": ["r²SCAN single point with independent-particle optics (9 atoms, 288 k-points, 144-point k-mesh for the optics, 124 bands, k·p interpolation between the k-points): 3.2 min on 4 vCPUs (Intel Xeon)."]}}